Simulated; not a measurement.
{"formula": "Ca3Ni2Si7", "space_group": "Cmmm", "property": "plasma frequency and Fermi velocity", "method": {"name": "r²SCAN", "program": "The DFT code and BoltzTraP2 26.3.1", "known_error": "In our tests on 28 metals, its plasma frequencies missed the measured ones by 13% in the median and were mostly too high, most of all in the magnets Fe and FeSn, at 1.7 and 2.6 times the measured."}, "notes": ["BoltzTraP2 interpolated the bands from 3372 irreducible k-points. The sums over the Fermi surface are at 300 K, without spin–orbit coupling. The plasma frequency is Drude's, unscreened. All electrons are taken to have one mean free path λ, which isn't calculated. Correlations that make electrons heavier are left out."], "structure": {"cell": {"a": 3.969, "b": 24.815, "c": 4.13}, "sites": [["Ca", "2a", 0, 0, 0], ["Ca", "4j", 0, 0.3175, 0.5], ["Ni", "4i", 0, 0.1289, 0], ["Si", "2c", 0.5, 0, 0.5], ["Si", "4i", 0, 0.222, 0], ["Si", "4i", 0, 0.4139, 0], ["Si", "4j", 0, 0.086, 0.5]], "relaxed_in": "r²SCAN", "starting_structure": "a calculated one from the Alexandria database"}, "values": {"plasma_frequency_eV": 4.66, "rms_fermi_velocity_1e5_m_per_s": 5.73, "resistivity_times_mean_free_path_1e-16_ohm_m2": 13.8, "lowest_plasma_frequency_eV": 2.75, "highest_plasma_frequency_eV": 5.46, "resistivity_times_mean_free_path_along_best_axis_1e-16_ohm_m2": 10.0, "resistivity_times_mean_free_path_along_worst_axis_1e-16_ohm_m2": 33.4}, "ground_state": {"method": "r²SCAN", "program": "dft", "energy_above_hull_meV_per_atom": 138, "magnetic_order": "none"}, "notes_on_the_results": {"notes": ["The plasma frequency is 5.46 eV along c, 5.29 along a and 2.75 along b, with a root mean square of 4.66. On their own k-mesh, these sums have 0.43 states per eV and atom at the Fermi level.", "The resistivity times λ is 10.0 × 10⁻¹⁶ Ω m² along c, 11.4 along a and 33.4 along b, with a harmonic mean of 13.8."]}, "run_times": {"this_property": ["r²SCAN single point with band energies, 8 runs (12 atoms, 240 k-points): from 15 s (bands at 96 k-points) to 44 s (bands at 1,686 k-points) on 16 vCPUs, summing to 3.8 min.", "BoltzTraP2, band interpolation and Boltzmann transport, 3 runs (12 atoms, 6 bands): from 4 s (96 irreducible k-points) to 13 s (1,224 irreducible k-points) on 4 vCPUs, summing to 22 s.", "BoltzTraP2, band interpolation and Boltzmann transport (12 atoms, 6 bands, 3,372 irreducible k-points): 34 s on 32 vCPUs (AMD EPYC).", "Together these used 80 vCPU-minutes."]}}